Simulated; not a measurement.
{"material": "amorphous Al₀.₇Y₀.₃O₁.₅ on 4H-SiC", "family": "amorphous insulators on GaN and silicon carbide", "design": {"channel": "4H-SiC", "host": "Al", "guest": "Y", "share": 0.3, "nitrogen": 0}, "what": "one cell of amorphous Al₀.₇Y₀.₃O₁.₅", "formula": "Al32Y14O69", "method": "Quenched from the melt with the learned potential PET-MAD, which also gave the vibrations, and relaxed with its cell in r²SCAN (our DFT code). The gap with vibrations is from one snapshot, so its difference from the gap at rest is noisy. A gap is at Γ. It passes over one filled level for every 20 anions, and up to as many empty ones that are spread over fewer than ten atoms. Our DFT code is version 0.2.0, and VASP is version 6.6.1, in our patched build r10. PET-MAD gives forces in two ways, as the gradient of its energy and by a quicker direct prediction, which needn't agree with it. This cell was quenched with the gradient, and the glasses in the method's own check against measurements with the direct forces. The optical permittivity is from r²SCAN in VASP.", "check_against_measurements": {"summary": "Barriers for holes were compared with 18 photoemission values from three groups, mostly of simple oxides on GaN. A change of insulator within one group's values was 0.63 eV off, against 1.03 eV for predicting no change, but among the metal oxides alone it was hardly better than predicting no change. Barriers for electrons failed the same check (1.6 eV off, no better than no change), and oxynitrides, the interface's own dipole and the other properties are unchecked.", "properties": {"barrier for holes": {"bar": "missed, with an error in a change of 0.63 eV, where 0.5 was allowed and predicting no change gives 1.03", "least_change_taken_as_resolved": "0.65 eV"}}, "failed": {"barrier for electrons": "an error in a change of 1.63 eV, against a bar of 0.50 and 1.60 for predicting no change"}}, "known_limit": "Against 12 measured cases on GaN and SiC, ten of this method's conduction edges were within about 0.8 eV, as often high as low. MgO's was about 3 eV too low, and that of an oxide of Al and Ti 1.5 eV too high. So a change in the barrier for electrons between insulators was no better than predicting none.", "caveats": ["By our own rule, a cell is partly crystallised if its cations' strongest Bragg peak is over half a perfect crystal's. Glassy ones have 0.15 to 0.4 of it, and some lie between.", "The hybrid's gaps of these glasses can miss those of real films by about 2 eV either way. Silica's is 9.9 eV against a measured 8.9 (Afanas'ev and Stesmans, 2000), and MgO's barriers on GaN are 2.3 eV for holes and 0.1 for electrons, against a measured 1.2 and 2.8 (Supardan and colleagues, 2019)."], "quench_ps": 13.8, "partly_crystallised": false, "density_g_cm3": 3.894, "optical_permittivity_zz": 3.132, "gap_ev": {"r2scan": 4.441, "hse06": 5.486, "dielectric_dependent_pbe0": 6.9, "dielectric_dependent_pbe0_with_vibrations": 6.631}, "cations": {"Al": {"anions_around": 4.531, "median_bond_angstrom": 1.807}, "Y": {"anions_around": 7.357, "median_bond_angstrom": 2.346}}, "largest_force_left_ev_angstrom": 0.031, "structure_from_learned_potential": {"lattice_angstrom": [[11.121, 0.0, 0.0], [0.0, 11.121, 0.0], [0.0, 0.0, 11.121]], "sites_fractional": [["O", 0.5732, 0.7582, 0.8535], ["O", 0.183, 0.5591, 0.5468], ["O", 0.1832, 0.981, 0.1104], ["O", 0.7342, 0.5735, 0.7499], ["Al", 0.145, 0.9936, 0.4832], ["O", 0.7069, 0.3294, 0.8672], ["O", 0.5966, 0.2499, 0.1767], ["Al", 0.7338, 0.333, 0.2182], ["Y", 0.1391, 0.343, 0.9821], ["Al", 0.2798, 0.772, 0.35], ["O", 0.0193, 0.7021, 0.0904], ["Al", 0.5329, 0.0516, 0.7792], ["Al", 0.1364, 0.5927, 0.1466], ["O", 0.6899, 0.3595, 0.3792], ["Al", 0.8409, 0.3807, 0.9403], ["O", 0.7347, 0.7096, 0.3243], ["Al", 0.9586, 0.2616, 0.7084], ["Y", 0.6124, 0.5341, 0.3496], ["Al", 0.6961, 0.2853, 0.714], ["Al", 0.2328, 0.7063, 0.6081], ["O", 0.2059, 0.6519, 0.2836], ["O", 0.4953, 0.1752, 0.8908], ["O", 0.3594, 0.8038, 0.6834], ["O", 0.9873, 0.7752, 0.8648], ["Al", 0.9559, 0.648, 0.948], ["Al", 0.2639, 0.9436, 0.7021], ["O", 0.8732, 0.7292, 0.5898], ["O", 0.7716, 0.7828, 0.0476], ["O", 0.0027, 0.5144, 0.2155], ["O", 0.1519, 0.9581, 0.8255], ["O", 0.2568, 0.6755, 0.05], ["Al", 0.8717, 0.0149, 0.4285], ["O", 0.9013, 0.0002, 0.2749], ["Y", 0.303, 0.5091, 0.3879], ["Y", 0.6541, 0.1704, 0.0038], ["O", 0.1532, 0.3765, 0.3928], ["Y", 0.4161, 0.3589, 0.8334], ["Al", 0.1207, 0.5333, 0.7831], ["O", 0.7832, 0.8766, 0.7849], ["O", 0.9604, 0.3288, 0.853], ["O", 0.4934, 0.5485, 0.7696], ["O", 0.6013, 0.7249, 0.5933], ["O", 0.2249, 0.0689, 0.5976], ["O", 0.6333, 0.1442, 0.6942], ["Al", 0.8205, 0.3029, 0.4542], ["Y", 0.6171, 0.0537, 0.5046], ["O", 0.2015, 0.9037, 0.3625], ["O", 0.9936, 0.9882, 0.5161], ["O", 0.9946, 0.5155, 0.6749], ["O", 0.8008, 0.0269, 0.0402], ["Y", 0.9475, 0.1399, 0.1445], ["Y", 0.3205, 0.0843, 0.9548], ["Al", 0.6475, 0.8165, 0.729], ["Y", 0.1498, 0.8327, 0.9908], ["O", 0.7099, 0.4885, 0.1823], ["Y", 0.8454, 0.6266, 0.1765], ["O", 0.9635, 0.1043, 0.7415], ["O", 0.386, 0.0614, 0.2372], ["O", 0.363, 0.3037, 0.2636], ["O", 0.2407, 0.4389, 0.8249], ["Al", 0.228, 0.217, 0.6581], ["Al", 0.2344, 0.0135, 0.2515], ["O", 0.2036, 0.1967, 0.815], ["Al", 0.0728, 0.4399, 0.541], ["O", 0.5613, 0.9082, 0.1307], ["O", 0.3216, 0.2741, 0.0216], ["O", 0.0917, 0.2988, 0.6225], ["O", 0.0886, 0.2795, 0.1927], ["O", 0.7573, 0.9029, 0.4577], ["O", 0.3579, 0.299, 0.634], ["O", 0.4991, 0.6916, 0.039], ["O", 0.3635, 0.874, 0.952], ["O", 0.8147, 0.289, 0.0705], ["Al", 0.4936, 0.1836, 0.2851], ["Al", 0.4655, 0.8166, 0.5616], ["Al", 0.8496, 0.5772, 0.6384], ["Al", 0.2094, 0.2622, 0.2947], ["O", 0.1584, 0.852, 0.5981], ["O", 0.4797, 0.9082, 0.4345], ["Al", 0.0791, 0.1002, 0.8446], ["Y", 0.738, 0.9083, 0.2177], ["O", 0.4799, 0.4482, 0.0014], ["Al", 0.3779, 0.3982, 0.1196], ["O", 0.1964, 0.67, 0.7613], ["Al", 0.7503, 0.7408, 0.4851], ["O", 0.1741, 0.1199, 0.354], ["O", 0.795, 0.1443, 0.47], ["O", 0.8763, 0.2804, 0.288], ["Al", 0.4827, 0.9351, 0.2707], ["Y", 0.3713, 0.6802, 0.8577], ["O", 0.7288, 0.5642, 0.5224], ["Al", 0.761, 0.9057, 0.9414], ["O", 0.3771, 0.0319, 0.7684], ["O", 0.3452, 0.7128, 0.4817], ["Y", 0.9667, 0.8801, 0.6938], ["O", 0.2289, 0.4614, 0.1286], ["O", 0.6086, 0.9755, 0.9116], ["O", 0.4344, 0.542, 0.232], ["O", 0.0638, 0.1455, 0.9902], ["Al", 0.3874, 0.6706, 0.1464], ["O", 0.0618, 0.5345, 0.9296], ["O", 0.4997, 0.2084, 0.4446], ["O", 0.8285, 0.3108, 0.6299], ["Al", 0.0057, 0.3816, 0.299], ["Al", 0.5188, 0.849, 0.9886], ["Al", 0.481, 0.331, 0.5413], ["O", 0.3894, 0.801, 0.2416], ["O", 0.5605, 0.9312, 0.6607], ["O", 0.5909, 0.3795, 0.6479], ["Y", 0.6281, 0.5732, 0.9382], ["O", 0.6056, 0.0458, 0.3006], ["O", 0.8338, 0.5416, 0.9777], ["O", 0.9417, 0.4178, 0.4501], ["O", 0.4731, 0.4799, 0.4834], ["Al", 0.6069, 0.5468, 0.6484]]}, "structure_after_r2scan": {"lattice_angstrom": [[11.28, -0.225, -0.066], [-0.225, 11.107, 0.029], [-0.066, 0.029, 10.937]], "sites_fractional": [["O", 0.5761, 0.7563, 0.8534], ["O", 0.1835, 0.5591, 0.556], ["O", 0.1974, 0.9758, 0.0981], ["O", 0.7312, 0.5716, 0.751], ["Al", 0.1438, 0.9907, 0.476], ["O", 0.7058, 0.3296, 0.8713], ["O", 0.5926, 0.257, 0.1768], ["Al", 0.7345, 0.3355, 0.2191], ["Y", 0.1405, 0.3383, 0.9829], ["Al", 0.2793, 0.7717, 0.3476], ["O", 0.0258, 0.7021, 0.0884], ["Al", 0.5317, 0.0511, 0.7789], ["Al", 0.1385, 0.5874, 0.1427], ["O", 0.6933, 0.3605, 0.381], ["Al", 0.8403, 0.3818, 0.9427], ["O", 0.7364, 0.7105, 0.3238], ["Al", 0.9536, 0.2583, 0.7126], ["Y", 0.6148, 0.5328, 0.3457], ["Al", 0.6941, 0.288, 0.7168], ["Al", 0.2327, 0.7096, 0.6113], ["O", 0.2073, 0.6459, 0.2847], ["O", 0.496, 0.1736, 0.8943], ["O", 0.3587, 0.8057, 0.6817], ["O", 0.9893, 0.7671, 0.8576], ["Al", 0.9617, 0.6417, 0.9464], ["Al", 0.2641, 0.9454, 0.6966], ["O", 0.874, 0.7294, 0.5888], ["O", 0.7691, 0.784, 0.0505], ["O", 0.0033, 0.5128, 0.2119], ["O", 0.1538, 0.9593, 0.8213], ["O", 0.2601, 0.6698, 0.0488], ["Al", 0.871, 0.0159, 0.4311], ["O", 0.8963, 0.0019, 0.2753], ["Y", 0.3057, 0.5114, 0.3976], ["Y", 0.652, 0.1677, 0.0081], ["O", 0.1521, 0.3764, 0.3956], ["Y", 0.4121, 0.3576, 0.8345], ["Al", 0.1223, 0.5359, 0.7859], ["O", 0.7846, 0.8785, 0.7843], ["O", 0.9565, 0.3254, 0.8588], ["O", 0.4933, 0.5456, 0.7678], ["O", 0.6016, 0.7258, 0.5908], ["O", 0.2208, 0.0722, 0.5922], ["O", 0.6337, 0.1444, 0.6953], ["Al", 0.8217, 0.304, 0.4557], ["Y", 0.6195, 0.0558, 0.5043], ["O", 0.2028, 0.9016, 0.3568], ["O", 0.9952, 0.9839, 0.5117], ["O", 0.9922, 0.519, 0.6792], ["O", 0.7968, 0.0288, 0.0405], ["Y", 0.94, 0.1426, 0.143], ["Y", 0.3224, 0.0815, 0.9539], ["Al", 0.6477, 0.819, 0.7276], ["Y", 0.1592, 0.8239, 0.9797], ["O", 0.7137, 0.4914, 0.1795], ["Y", 0.8531, 0.6308, 0.1791], ["O", 0.9649, 0.1013, 0.7423], ["O", 0.3887, 0.0629, 0.2338], ["O", 0.3612, 0.3038, 0.2679], ["O", 0.2428, 0.4463, 0.8261], ["Al", 0.2205, 0.2195, 0.6537], ["Al", 0.2377, 0.0132, 0.2443], ["O", 0.204, 0.1979, 0.8143], ["Al", 0.07, 0.4425, 0.5461], ["O", 0.5607, 0.9112, 0.1285], ["O", 0.3208, 0.2728, 0.0218], ["O", 0.0854, 0.3004, 0.6265], ["O", 0.0836, 0.2811, 0.1931], ["O", 0.7548, 0.9035, 0.4617], ["O", 0.3493, 0.3055, 0.6266], ["O", 0.4993, 0.6918, 0.0409], ["O", 0.3669, 0.8695, 0.9444], ["O", 0.8116, 0.2896, 0.0741], ["Al", 0.4923, 0.187, 0.2858], ["Al", 0.4663, 0.8165, 0.5613], ["Al", 0.8475, 0.5777, 0.6417], ["Al", 0.2064, 0.2653, 0.2937], ["O", 0.1595, 0.8513, 0.5935], ["O", 0.4809, 0.909, 0.4325], ["Al", 0.0811, 0.0969, 0.846], ["Y", 0.7336, 0.9055, 0.2198], ["O", 0.4757, 0.4532, 0.0017], ["Al", 0.3769, 0.3994, 0.1224], ["O", 0.1962, 0.6769, 0.7691], ["Al", 0.7487, 0.7403, 0.4873], ["O", 0.174, 0.1169, 0.3449], ["O", 0.8008, 0.1443, 0.4752], ["O", 0.8744, 0.2816, 0.2904], ["Al", 0.4829, 0.9388, 0.2679], ["Y", 0.3738, 0.6697, 0.8586], ["O", 0.7267, 0.5651, 0.5224], ["Al", 0.7581, 0.9068, 0.9414], ["O", 0.3776, 0.0365, 0.7614], ["O", 0.3444, 0.7116, 0.4811], ["Y", 0.9666, 0.88, 0.693], ["O", 0.2295, 0.4567, 0.1311], ["O", 0.6092, 0.9747, 0.9079], ["O", 0.4339, 0.5421, 0.2355], ["O", 0.0618, 0.14, 0.9931], ["Al", 0.3884, 0.6695, 0.1478], ["O", 0.0656, 0.5307, 0.9358], ["O", 0.5007, 0.208, 0.4475], ["O", 0.8268, 0.3131, 0.634], ["Al", 0.0063, 0.3818, 0.2999], ["Al", 0.5181, 0.848, 0.9854], ["Al", 0.4786, 0.3304, 0.5422], ["O", 0.3883, 0.8021, 0.2394], ["O", 0.5597, 0.9302, 0.6612], ["O", 0.5873, 0.3758, 0.6523], ["Y", 0.6305, 0.5752, 0.9418], ["O", 0.6062, 0.0519, 0.2989], ["O", 0.8368, 0.542, 0.9775], ["O", 0.9431, 0.4215, 0.4508], ["O", 0.48, 0.4839, 0.4893], ["Al", 0.6031, 0.5443, 0.6448]]}, "run_times": ["r²SCAN and HSE06 on the channel's crystal in our DFT code (8 atoms): 8 s on 16 vCPUs (Intel Xeon).", "melt and quench of the insulator on the channel with PET-MAD, 10 runs (290 atoms): 808 to 1,648 s each on 16 vCPUs (AMD EPYC, Intel Xeon).", "r²SCAN relaxation of the stack in our DFT code, 10 runs (386 atoms): 159 to 420 s each on 16 vCPUs (AMD EPYC, Intel Xeon).", "melt, quench and vibrations of the glass with PET-MAD, on its energy's gradient, 6 runs (115 atoms): 2,266 to 3,329 s each on 4 vCPUs (AMD EPYC, Intel Xeon).", "r²SCAN relaxation of the glass in our DFT code, 6 runs (115 atoms): 130 to 375 s each on 16 vCPUs (Intel Xeon).", "levels of the glass in our DFT code, once with HSE06 and twice with dielectric-dependent PBE0, 6 runs (115 atoms): 246 to 623 s each on 16 vCPUs (Intel Xeon)."]}